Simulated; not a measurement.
{"formula": "SrZn2AlGe", "space_group": "Imm2", "property": "surface energy and work function", "of": {"face": "(0 1 1)", "terminations": ["half a plane of Sr, with Zn at 1.01 Å beneath it as cut", "half a plane of Sr, with Al at 1.00 Å beneath it as cut"]}, "method": {"name": "r²SCAN on a slab", "program": "dft", "known_error": "In our r²SCAN tests, work functions were 0.2 eV too low on average and up to 0.7 (37 faces of 16 crystals), and five elements' mean surface energies within 21% of measurement; compounds' are untested."}, "notes": ["The surface stress is rough: in our test on one face of a metal, it went from 0.8 to 1.9 N/m with the mesh and the thickness.", "The cut leaves half of one plane on each side, and a face that ends in a whole plane can have very different values.", "The cut breaks 16.0 Sr–Zn (3.28 to 3.50 Å), 8.0 Sr–Al (3.48 to 3.53 Å), 8.0 Sr–Ge (3.24 Å), 4.0 Zn–Al (2.59 Å) and 4.0 Zn–Ge (2.66 Å) bonds per nm², besides 8.0 Zn–Al (3.00 Å) contacts, for the two new faces together.", "The slab's two sides differ, so its energy and stress are their means, and any pair of numbers is in the order of the terminations.", "The slab is bare and stoichiometric. A learned potential (PET-OMat) chose its cut and starting positions, from which r²SCAN relaxed it, with its middle held. A reconstruction may have been missed, and no other thickness was tried."], "structure": {"cell": {"a": 4.198, "b": 4.29, "c": 11.145}, "sites": [["Sr", "2a", 0, 0, 0], ["Zn", "2a", 0, 0, 0.3808], ["Zn", "2b", 0, 0.5, 0.7517], ["Al", "2b", 0, 0.5, 0.2513], ["Ge", "2a", 0, 0, 0.61]], "relaxed_in": "r²SCAN", "starting_structure": "a calculated one from the Alexandria database", "slab": {"atoms": 40, "thickness_A": 16.0, "surface_cell": {"a": 6.33, "b": 8.4, "gamma": 109.4}}}, "values": {"mean_surface_energy_J_per_m2": 0.98, "work_function_eV": [2.4, 2.5], "mean_tensile_surface_stress_averaged_over_directions_N_per_m": 0.9, "outer_atoms_move_out_from_slab_middle_A": [{"Sr": -0.1}, {"Sr": -0.16}]}, "ground_state": {"method": "r²SCAN", "program": "dft", "energy_above_hull_meV_per_atom": 11, "magnetic_order": "none"}, "notes_on_the_results": {"notes": ["Another cut of this face gives 0.97 J/m², as the mean of its two sides."]}, "run_times": {"this_property": ["The learned potential PET-OMat, first guess at the structure, which DFT may not use (5 atoms): 9 s on 4 vCPUs (AMD EPYC).", "The learned potential PET-OMat, screening and relaxations of candidate slabs, 3 runs (at most 112 atoms): from 21 s (1 face) to 2.0 min (12 faces) on 16 vCPUs, summing to 3.1 min.", "r²SCAN relaxation in a fixed cell, 5 runs (cell with vacuum): from 27 s (15 atoms, 81 k-points, 5 steps) to 1.8 min (30 atoms, 36 k-points, 8 steps) on 16 vCPUs, summing to 5.4 min.", "r²SCAN single point, 8 runs: from 21 s (15 atoms, 169 k-points, cell with vacuum) to 1.9 min (40 atoms, 63 k-points, cell with vacuum) on 16 vCPUs (AMD EPYC), summing to 7.3 min.", "r²SCAN single point, 2 runs (5 atoms): 55 s (2,025 k-points) and 55 s (2,028 k-points) on 4 vCPUs (AMD EPYC).", "Together these used 4.3 vCPU-hours.", "These runs were for 5 cuts of its faces together."]}}